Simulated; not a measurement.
{"molecule": "La(vinyl)Cl2", "what": "How dichloro(vinyl)lanthanum ionises, takes up an electron and breaks into ions, in the gas", "formula": "C2H3Cl2La", "ligands": {"vinyl": "vinyl"}, "about": "Each species is calculated as one molecule in vacuum, in its lowest form found. Molecules are chosen to fill series, and some have never been made.", "note": "La(vinyl)Cl2 has 1 further La–C contact at a bonding distance (2.80 Å) and 1 further La–H contact at a bonding distance (2.48 Å).", "series": ["The ions of M(vinyl)Cl2, in the gas", "The ions of LaCl2X, in the gas", "The ions of La(vinyl)₃₋ₙClₙ, in the gas", "Ions by the loss of vinyl from M(vinyl)Cl2, in the gas", "Ions by the loss of X from LaCl2X, in the gas", "Ions by the loss of Cl from M(vinyl)Cl2, in the gas", "Ions by the loss of Cl from LaCl2X, in the gas"], "method": {"program": "PySCF 2.15.1, with density fitting. Our own code converges most of its orbitals, by direct minimisation, moves the atoms, and does some of its sums in a faster order.", "structures": "Relaxed in ωB97X-D3(BJ) and def2-TZVP (def2-SVP on C and H past 12 atoms), with core potentials beyond Kr, and with diffuse s and p functions for an anion. Differences of its forces gave the harmonic vibrations. Hirshfeld's charges and spins rest on spherical, spin-restricted Hartree–Fock atoms in their ground configurations, with fractional fillings.", "search": "A neutral's shapes, conformers and spins were searched with the learned potential OrbMol-v2, and then with DFT. Each ion was relaxed in its likely spins, first in def2-SVP, from the neutral's structure, from forms that the potential proposed and, with up to 8 atoms, from stretched and bent ones. It's the lowest form that any start reached, even if its bonds changed. Other isomers weren't searched for, and may lie lower. For La(vinyl)Cl and La(vinyl)Cl⁻, a low form with other bonds that the search had passed over was then tried in ωB97M-V. Whatever its spin, such a further form is given only if, with the shared terms, it's over 0.05 eV below the first in ωB97M-V, and below it in another functional too.", "energies": "Differences of single points on those structures, with all electrons and scalar relativity (X2C), in x2c-TZVPPall with diffuse s, p and d functions (on H, x2c-TZVPall with a diffuse s). Each electronic state is the lowest found in ωB97X-D3(BJ), and the other methods start from it. Open shells are unrestricted, and so is a singlet where that was found to lower it. The main method is ωB97M-V, whose VV10 term is added after convergence, and B2GP-PLYP is a double hybrid. Each species has the spin that is lowest in ωB97M-V, unless all three other functionals put another lower. PBE0, and r²SCAN more so, tend to spread a hole or an extra electron too widely, which makes such ions too stable. An anion counts only if it holds its electron, in ωB97M-V and at its own structure, since the energy of one that doesn't depends on the basis.", "CCSD(T)": "On BHandHLYP's determinant of the same state, in x2c-QZVPPall with diffuse s to f functions (on H, x2c-TZVPPall with diffuse s and p). The empty orbitals are cut to the natural ones with fillings over about 10⁻⁴, and MP2 adds the rest. The valence is correlated, with the outer core of groups 1 to 12 and the filled d shell of groups 13 and 14. It isn't extrapolated to a complete basis.", "shared_terms": "Every method's value includes the same spin–orbit shift, from two-component X2C with Boettger's screening, in a split-valence basis, with 30% exact and 70% non-collinear Slater exchange, whose spin part is scaled where a transition metal's spin would otherwise change. In tests that scaling itself lowered a state by up to 0.14 eV (2% of an ionisation energy), and which states had it isn't recorded. The shift can also miss much of a degenerate level's lowering, which matters most in small radicals of heavy metals. Adiabatic values and thresholds are for 0 K, with the same unscaled zero-point energies. Vertical ones have none. An affinity is positive where the anion lies below the neutral.", "neutrals_whose_search_was_refined_in_PBE0-D3(BJ)_in_dft": ["La(vinyl)Cl2", "LaCl2", "C2H3"]}, "checks_against_measurements": ["On 24 measured vertical ionisation energies of transition metals' compounds (d⁰ and d¹⁰ halides and oxides, metallocenes and two carbonyls), ωB97M-V is off by a mean of 0.22 eV (2.3%), which passes the limit of 5% that was set beforehand, as do its trends. It had no case like this one, so this counts as unchecked.", "On 23 measured adiabatic ionisation energies of transition metals' compounds (small oxides, carbonyls, Cp compounds and three monofluorides), ωB97M-V is off by a mean of 0.22 eV (2.9%), which passes the limit of 5% that was set beforehand, as do its trends. It had no case like this one, so this counts as unchecked.", "On 36 measured adiabatic electron affinities of transition metals' compounds (mostly oxides and carbonyls, with only two halides), ωB97M-V is off by a mean of 0.20 eV (9.8%), which passes the limit of 12% that was set beforehand, as do its trends. It had no case like this one, so this counts as unchecked.", "On 14 measured vertical detachment energies (two thirds of them of metal halides' closed-shell anions), ωB97M-V is off by a mean of 0.13 eV (2.7%), but that is too few to judge. It gave no value for 1 more. Its mean signed error is -2.0%, and its largest is 0.22 eV. Its differences between related molecules are 17% off, and 5 of the 5 that are clearly not zero have the right sign. The other methods' mean errors are PBE0-D3(BJ) 11.1% on 14, r²SCAN-D4 15.0% on 14, B2GP-PLYP-D3(BJ) 5.4% on 14, CCSD(T) 1.2% on 14.", "On 16 measured thresholds of dissociative ionisation (of halomethanes, three hydrides and three carbonyls), ωB97M-V is off by a mean of 0.25 eV (2.1%), which passes the limit of 3% that was set beforehand, as do its trends. It had no case like this one, so this counts as unchecked.", "Vertical affinities and the other thresholds have no check of their own."], "check_of_the_search": "120 of these molecules, of up to 25 atoms, were drawn at random and calculated again from other starts, with twice the search. Of 63 main-group ones, 59 kept their ionisation energies and adiabatic affinity within 0.05 eV (about 0.5% of an ionisation energy), and in 1 a value changed by over 0.2 eV or only one search found the ion. Of 57 with a transition metal, 54 kept their ionisation energies and adiabatic affinity within 0.05 eV (about 0.5% of an ionisation energy), and in none a value changed by over 0.2 eV or only one search found the ion.", "check_in_a_second_code": "Psi4 1.11 repeated ωB97M-V's single points for 56 small molecules drawn at random, from its own first guess and with no search for the electronic state. Of 99 adiabatic ionisation energies and affinities, 88 agree within 0.02 eV (about 0.2% of an ionisation energy, or 1% of an affinity), and 9 differ by over 0.1 eV. In 8 of those Psi4's total energies are the higher, as they would be if it stopped in a higher state. The median difference is 0.3 meV. ", "doubts": ["Some of these results are doubtful; see the notes after them."], "ionisation": {"vertical_ionisation_energy": {"eV": {"ωB97M-V": 9.55, "PBE0-D3(BJ)": 9.32, "r²SCAN-D4": 9.1, "B2GP-PLYP-D3(BJ)": 9.48, "CCSD(T)": 9.5}, "agreement": "They agree on its sign, and span 0.45 eV (5% of ωB97M-V's).", "of_which_eV": {"spin–orbit": 0.0}}, "adiabatic_ionisation_energy": {"the_ion_is": "rearranged", "eV": {"ωB97M-V": 8.3, "PBE0-D3(BJ)": 8.16, "r²SCAN-D4": 8.04, "B2GP-PLYP-D3(BJ)": 8.25, "CCSD(T)": 8.32}, "agreement": "They agree on its sign, and span 0.28 eV (3% of ωB97M-V's).", "of_which_eV": {"zero-point": -0.04, "spin–orbit": -0.01}}, "the_ion's_relaxation_from_the_neutral's_structure_in_ωB97M-V_eV": -1.2, "the_orbital_that_is_emptied_in_ωB97M-V": {"percent_on": {"C 2p": 58, "La 5d": 13, "H 1s": 10, "C 2s": 8, "Cl 3p": 4, "beyond the free atoms' filled and partly filled shells": 4}, "rms_radius_Å": 1.6, "without_that_electron_it_is_a": "doublet"}, "notes": ["La(vinyl)Cl2⁺ has 1 stretched or broken La–H bond (3.37 Å).", "A spectrum is unlikely to show the adiabatic value, since that form is so unlike the neutral, and a barrier may lie between them."]}, "attachment": {"vertical_electron_affinity": {"eV": {"ωB97M-V": 0.81, "PBE0-D3(BJ)": 0.98, "r²SCAN-D4": 0.99, "B2GP-PLYP-D3(BJ)": 0.93, "CCSD(T)": 0.97}, "agreement": "They agree on its sign, and span 0.18 eV (22% of ωB97M-V's).", "of_which_eV": {"spin–orbit": 0.0}}, "adiabatic_electron_affinity": {"eV": {"ωB97M-V": 0.97, "PBE0-D3(BJ)": 1.09, "r²SCAN-D4": 1.13, "B2GP-PLYP-D3(BJ)": 1.08, "CCSD(T)": 1.13}, "agreement": "They agree on its sign, and span 0.16 eV (16% of ωB97M-V's).", "of_which_eV": {"zero-point": 0.02, "spin–orbit": 0.0}}, "anion's_vertical_detachment_energy": {"eV": {"ωB97M-V": 1.11, "PBE0-D3(BJ)": 1.26, "r²SCAN-D4": 1.27, "B2GP-PLYP-D3(BJ)": 1.22, "CCSD(T)": 1.26}, "agreement": "They agree on its sign, and span 0.16 eV (14% of ωB97M-V's).", "of_which_eV": {"spin–orbit": 0.0}}, "the_ion's_relaxation_from_the_neutral's_structure_in_ωB97M-V_eV": -0.14, "the_extra_electron's_orbital_in_the_relaxed_anion_in_ωB97M-V": {"percent_on": {"La 5d": 46, "La 6s": 38, "beyond the free atoms' filled and partly filled shells": 14}, "rms_radius_Å": 2.5, "without_that_electron_it_is_a": "singlet"}}, "breaking": {"a_threshold_is": "The least energy that an electron has to bring, for two parts at rest in their lowest forms. An ion can appear later than that, since no barrier or rate of breaking is calculated, and attachment happens only at the molecule's resonances, which aren't calculated either. A negative threshold means that the step gives out energy. To break a bond into neutrals or an ion pair, an electron usually has to excite the molecule first, which can take several eV more than the energy given. Only the breaks that are listed were calculated, and another, such as one within a ligand or the loss of H2 or HX, may need less.", "breaks": [{"parts": [{"species": "LaCl2", "name": "lanthanum dichloride", "spins": {"LaCl2": "doublet", "LaCl2⁺": "singlet", "LaCl2⁻": "singlet"}, "in_ωB97M-V_eV": {"adiabatic ionisation energy": 5.86, "adiabatic electron affinity": 1.28}}, {"species": "C2H3", "name": "vinyl radical", "spins": {"C2H3": "doublet", "C2H3⁺": "singlet", "C2H3⁻": "singlet"}, "in_ωB97M-V_eV": {"adiabatic ionisation energy": 8.45, "adiabatic electron affinity": 0.7}}], "thresholds": [{"bond dissociation energy at 0 K": "La(vinyl)Cl2 → LaCl2 + C2H3", "eV": {"ωB97M-V": 3.55, "PBE0-D3(BJ)": 3.32, "r²SCAN-D4": 3.2, "B2GP-PLYP-D3(BJ)": 3.4, "CCSD(T)": 3.45}, "agreement": "They agree on its sign, and span 0.35 eV (10% of ωB97M-V's).", "of_which_eV": {"zero-point": -0.1, "spin–orbit": 0.0}}, {"dissociative ionisation": "e⁻ + La(vinyl)Cl2 → LaCl2⁺ + C2H3 + 2 e⁻", "eV": {"ωB97M-V": 9.4, "PBE0-D3(BJ)": 9.26, "r²SCAN-D4": 9.13, "B2GP-PLYP-D3(BJ)": 9.36, "CCSD(T)": 9.38}, "agreement": "They agree on its sign, and span 0.27 eV (3% of ωB97M-V's).", "of_which_eV": {"zero-point": -0.09, "spin–orbit": 0.0}, "dissociation_energy_of_La(vinyl)Cl2⁺_into_these_in_ωB97M-V_eV": 1.1}, {"dissociative ionisation": "e⁻ + La(vinyl)Cl2 → LaCl2 + C2H3⁺ + 2 e⁻", "eV": {"ωB97M-V": 12.0, "PBE0-D3(BJ)": 12.02, "r²SCAN-D4": 11.95, "B2GP-PLYP-D3(BJ)": 11.98, "CCSD(T)": 12.07}, "agreement": "They agree on its sign, and span 0.12 eV (1% of ωB97M-V's).", "of_which_eV": {"zero-point": -0.15, "spin–orbit": 0.0}, "dissociation_energy_of_La(vinyl)Cl2⁺_into_these_in_ωB97M-V_eV": 3.7}, {"dissociative attachment": "e⁻ + La(vinyl)Cl2 → LaCl2⁻ + C2H3", "eV": {"ωB97M-V": 2.27, "PBE0-D3(BJ)": 2.2, "r²SCAN-D4": 2.01, "B2GP-PLYP-D3(BJ)": 2.14, "CCSD(T)": 1.99}, "agreement": "They agree on its sign, and span 0.28 eV (12% of ωB97M-V's).", "of_which_eV": {"zero-point": -0.1, "spin–orbit": -0.01}, "dissociation_energy_of_La(vinyl)Cl2⁻_into_these_in_ωB97M-V_eV": 3.23}, {"dissociative attachment": "e⁻ + La(vinyl)Cl2 → LaCl2 + C2H3⁻", "eV": {"ωB97M-V": 2.85, "PBE0-D3(BJ)": 2.8, "r²SCAN-D4": 2.74, "B2GP-PLYP-D3(BJ)": 2.8, "CCSD(T)": 2.78}, "agreement": "They agree on its sign, and span 0.11 eV (4% of ωB97M-V's).", "of_which_eV": {"zero-point": -0.12, "spin–orbit": 0.0}, "dissociation_energy_of_La(vinyl)Cl2⁻_into_these_in_ωB97M-V_eV": 3.82}, {"ion pair": "e⁻ + La(vinyl)Cl2 → LaCl2⁺ + C2H3⁻ + e⁻", "eV": {"ωB97M-V": 8.7, "PBE0-D3(BJ)": 8.74, "r²SCAN-D4": 8.67, "B2GP-PLYP-D3(BJ)": 8.76, "CCSD(T)": 8.71}, "agreement": "They agree on its sign, and span 0.09 eV (1% of ωB97M-V's).", "of_which_eV": {"zero-point": -0.11, "spin–orbit": 0.0}}]}, {"parts": [{"species": "La(vinyl)Cl", "name": "chloro(vinyl)lanthanum", "spins": {"La(vinyl)Cl": "doublet", "La(vinyl)Cl⁺": "singlet", "La(vinyl)Cl⁻": "singlet"}, "in_ωB97M-V_eV": {"adiabatic ionisation energy": 5.3, "adiabatic electron affinity": 0.95}, "notes": ["La(vinyl)Cl has 1 further La–C contact at a bonding distance (2.83 Å) and 1 further La–H contact at a bonding distance (2.54 Å)."]}, {"species": "Cl", "name": "chlorine atom", "spins": {"Cl": "doublet", "Cl⁺": "triplet", "Cl⁻": "singlet"}, "in_ωB97M-V_eV": {"adiabatic ionisation energy": 12.99, "adiabatic electron affinity": 3.59}}], "thresholds": [{"bond dissociation energy at 0 K": "La(vinyl)Cl2 → La(vinyl)Cl + Cl", "eV": {"ωB97M-V": 5.44, "PBE0-D3(BJ)": 5.3, "r²SCAN-D4": 5.32, "B2GP-PLYP-D3(BJ)": 5.35, "CCSD(T)": 5.3}, "agreement": "They agree on its sign, and span 0.14 eV (3% of ωB97M-V's).", "of_which_eV": {"zero-point": -0.03, "spin–orbit": -0.04}}, {"dissociative ionisation": "e⁻ + La(vinyl)Cl2 → La(vinyl)Cl⁺ + Cl + 2 e⁻", "eV": {"ωB97M-V": 10.74, "PBE0-D3(BJ)": 10.66, "r²SCAN-D4": 10.68, "B2GP-PLYP-D3(BJ)": 10.75, "CCSD(T)": 10.7}, "agreement": "They agree on its sign, and span 0.09 eV (1% of ωB97M-V's).", "of_which_eV": {"zero-point": -0.02, "spin–orbit": -0.04}, "dissociation_energy_of_La(vinyl)Cl2⁺_into_these_in_ωB97M-V_eV": 2.44}, {"dissociative ionisation": "e⁻ + La(vinyl)Cl2 → La(vinyl)Cl + Cl⁺ + 2 e⁻", "eV": {"ωB97M-V": 18.43, "PBE0-D3(BJ)": 18.27, "r²SCAN-D4": 18.35, "B2GP-PLYP-D3(BJ)": 18.23, "CCSD(T)": 18.2}, "agreement": "They agree on its sign, and span 0.23 eV (1% of ωB97M-V's).", "of_which_eV": {"zero-point": -0.03, "spin–orbit": -0.01}, "dissociation_energy_of_La(vinyl)Cl2⁺_into_these_in_ωB97M-V_eV": 10.12}, {"dissociative attachment": "e⁻ + La(vinyl)Cl2 → La(vinyl)Cl⁻ + Cl", "eV": {"ωB97M-V": 4.49, "PBE0-D3(BJ)": 4.48, "r²SCAN-D4": 4.37, "B2GP-PLYP-D3(BJ)": 4.41, "CCSD(T)": 4.23}, "agreement": "They agree on its sign, and span 0.26 eV (6% of ωB97M-V's).", "of_which_eV": {"zero-point": -0.04, "spin–orbit": -0.06}, "dissociation_energy_of_La(vinyl)Cl2⁻_into_these_in_ωB97M-V_eV": 5.46}, {"dissociative attachment": "e⁻ + La(vinyl)Cl2 → La(vinyl)Cl + Cl⁻", "eV": {"ωB97M-V": 1.85, "PBE0-D3(BJ)": 1.78, "r²SCAN-D4": 1.75, "B2GP-PLYP-D3(BJ)": 1.84, "CCSD(T)": 1.78}, "agreement": "They agree on its sign, and span 0.10 eV (5% of ωB97M-V's).", "of_which_eV": {"zero-point": -0.03, "spin–orbit": 0.0}, "dissociation_energy_of_La(vinyl)Cl2⁻_into_these_in_ωB97M-V_eV": 2.82}, {"ion pair": "e⁻ + La(vinyl)Cl2 → La(vinyl)Cl⁺ + Cl⁻ + e⁻", "eV": {"ωB97M-V": 7.15, "PBE0-D3(BJ)": 7.14, "r²SCAN-D4": 7.11, "B2GP-PLYP-D3(BJ)": 7.24, "CCSD(T)": 7.18}, "agreement": "They agree on its sign, and span 0.13 eV (2% of ωB97M-V's).", "of_which_eV": {"zero-point": -0.02, "spin–orbit": 0.0}}]}], "notes": ["In ωB97M-V the lowest dissociative ionisation here is e⁻ + La(vinyl)Cl2 → LaCl2⁺ + C2H3 + 2 e⁻, at 9.40 eV. It's the lowest in the other methods too.", "In ωB97M-V the lowest dissociative attachment here is e⁻ + La(vinyl)Cl2 → La(vinyl)Cl + Cl⁻, at 1.85 eV. It's the lowest in the other methods too."]}, "structures": [{"species": "La(vinyl)Cl2", "spin": "singlet", "in_ωB97X-D3(BJ)": {"parts": [{"part": "La", "count": 1, "Hirshfeld_charge_e": 0.92}, {"part": "vinyl", "count": 1, "distances_Å": {"La–C": 2.431}, "Hirshfeld_charge_e": -0.23}, {"part": "Cl", "count": 2, "distances_Å": {"La–Cl": 2.613}, "Hirshfeld_charge_e": -0.35}], "angles_degrees": {"C–La–Cl": [115], "Cl–La–Cl": [122]}, "zero_point_energy_eV": 1.145, "harmonic_wavenumbers_cm⁻¹": "39 44 64 108 302 325 331 357 499 902 934 1045 1225 1455 1660 2835 3159 3184", "atoms_Å": "La 0.000 0.000 0.000; C -2.384 0.480 1.385; C -1.220 0.836 1.929; H -3.381 0.597 1.803; H -2.454 -0.005 0.381; H -1.259 1.302 2.911; Cl 0.963 1.830 -1.598; Cl 1.252 -2.256 0.403"}}, {"species": "La(vinyl)Cl2⁺", "spin": "doublet", "⟨S²⟩_in_ωB97M-V": 0.76, "starts_relaxed": {"by the learned potential": 26, "by DFT": 8}, "in_ωB97X-D3(BJ)": {"parts": [{"part": "La", "count": 1, "Hirshfeld_charge_e": 1.13, "Hirshfeld_spin": 0.08}, {"part": "vinyl", "count": 1, "distances_Å": {"La–C": 2.743}, "Hirshfeld_charge_e": 0.32, "Hirshfeld_spin": 0.91}, {"part": "Cl", "count": 2, "distances_Å": {"La–Cl": 2.514}, "Hirshfeld_charge_e": -0.23, "Hirshfeld_spin": 0.01}], "angles_degrees": {"C–La–Cl": [93, 99], "Cl–La–Cl": [112]}, "zero_point_energy_eV": 1.105, "harmonic_wavenumbers_cm⁻¹": "33 56 72 76 157 266 279 375 381 750 804 1017 1078 1393 1634 3075 3180 3204", "atoms_Å": "La 0.000 0.000 0.000; C -3.105 -0.292 0.695; C -2.422 0.775 1.030; H -3.905 -0.224 -0.050; H -2.919 -1.286 1.102; H -2.525 1.852 0.916; Cl -0.214 1.547 -1.970; Cl -0.562 -2.378 -0.618"}}, {"species": "La(vinyl)Cl2⁻", "spin": "doublet", "⟨S²⟩_in_ωB97M-V": 0.75, "starts_relaxed": {"by the learned potential": 26, "by DFT": 8}, "in_ωB97X-D3(BJ)": {"parts": [{"part": "La", "count": 1, "Hirshfeld_charge_e": 0.26, "Hirshfeld_spin": 0.9}, {"part": "vinyl", "count": 1, "distances_Å": {"La–C": 2.482}, "Hirshfeld_charge_e": -0.4, "Hirshfeld_spin": 0.07}, {"part": "Cl", "count": 2, "distances_Å": {"La–Cl": 2.686}, "Hirshfeld_charge_e": -0.43, "Hirshfeld_spin": 0.01}], "angles_degrees": {"C–La–Cl": [110, 114], "Cl–La–Cl": [115]}, "zero_point_energy_eV": 1.129, "harmonic_wavenumbers_cm⁻¹": "32 53 66 89 221 271 281 312 452 929 935 1060 1247 1455 1650 2948 3089 3120", "atoms_Å": "La 0.000 0.000 0.000; C -2.676 -0.397 -1.002; C -1.622 -0.922 -1.638; H -2.573 0.225 -0.092; H -3.727 -0.507 -1.280; H -1.860 -1.516 -2.523; Cl -0.092 2.685 0.001; Cl 2.466 -1.057 -0.175"}}], "notes_on_the_results": {"doubts": ["In the reference determinant of CCSD(T), La(vinyl)Cl⁻ is a mixture of spins (⟨S²⟩ is 0.53, against 0.00 for a pure singlet), which makes CCSD(T) less sure."]}, "run_times": ["ωB97X-D3(BJ) relaxations of a neutral species, with its vibrations, and its single points in four functionals and with spin–orbit coupling, and its ions at that structure, its Hartree–Fock orbitals and its dipole in small fields, in PySCF (8 atoms): 434 s on 8 vCPUs (AMD EPYC).", "CCSD(T) in a quadruple-zeta basis, in PySCF, 6 runs (8 atoms): 300 to 1,718 s each on 16 vCPUs (AMD EPYC, Intel Xeon).", "search over the ions' shapes, conformers and spins, with the learned potential OrbMol-v2, 4 runs (3 to 8 atoms): 16 to 47 s each on 4 vCPUs (AMD EPYC).", "ωB97X-D3(BJ) relaxations of a cation, with its vibrations, and its single points in four functionals and with spin–orbit coupling, in PySCF (8 atoms): 1,091 s on 8 vCPUs (AMD EPYC).", "ωB97X-D3(BJ) relaxations of an anion, with its vibrations, and its single points in four functionals and with spin–orbit coupling, in PySCF (8 atoms): 927 s on 8 vCPUs (AMD EPYC).", "ωB97X-D3(BJ) relaxations of a neutral species, with its vibrations, and its single points in four functionals and with spin–orbit coupling, and its ions at that structure, its Hartree–Fock orbitals and its dipole in small fields, in PySCF, 4 runs (1 to 7 atoms): 20 to 918 s each on 4 vCPUs (AMD EPYC).", "CCSD(T) in a quadruple-zeta basis, in PySCF, 11 runs (3 to 7 atoms): 60 to 745 s each on 8 vCPUs (AMD EPYC, Intel Xeon).", "ωB97X-D3(BJ) relaxations of a cation, with its vibrations, and its single points in four functionals and with spin–orbit coupling, in PySCF, 4 runs (1 to 7 atoms): 14 to 656 s each on 4 vCPUs (AMD EPYC).", "ωB97X-D3(BJ) relaxations of an anion, with its vibrations, and its single points in four functionals and with spin–orbit coupling, in PySCF, 5 runs (1 to 7 atoms): 13 to 1,414 s each on 4 vCPUs (AMD EPYC).", "CCSD(T) in a quadruple-zeta basis, in PySCF, 6 runs (1 to 5 atoms): 6 to 20 s each on 4 vCPUs (AMD EPYC).", "search over shapes, conformers and spins, with the learned potential OrbMol-v2 (7 atoms): 24 s on 4 vCPUs (AMD EPYC).", "ωB97X-D3(BJ) relaxations of a neutral species, with a single point in ωB97M-V, in PySCF (7 atoms): 58 s on 4 vCPUs (AMD EPYC)."]}